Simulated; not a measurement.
{"formula": "Cd4SeS3", "space_group": "Pmn2_1", "property": "relaxed structure and formation energy", "method": {"name": "r²SCAN+rVV10", "program": "dft", "known_error": "On compounds with a large volume per atom in our tests, it missed measured formation enthalpies by 0.06 eV per atom and volumes by 1.7% on average. Its competing phases and elements may have used any of our builds. Put on one zero, their energies agreed within 0.13 meV per atom in nine of ten, but about one magnetic run in fifty ended in another state."}, "notes": ["A learned potential took the relaxation's first steps, and DFT finished it. No distortion of lower symmetry was looked for, except any that an order of spins or orbitals brings, so the crystal may be unstable against one.", "The hull is built from a list of measured and predicted phases of these elements, in the same method. Most of those were relaxed by a learned potential and then loosely by DFT, which in a few left the potential's cell as it was.", "A label such as Cd1 counts that element's sites, in the structure's order.", "The formation energy is relative to hcp Cd, trigonal Se and orthorhombic S₈.", "Our list of phases has no other structure of this formula, so none was compared.", "The gap in r²SCAN+rVV10 is typically 20 to 30% too narrow, by our tests."], "structure": {"cell": {"a": 8.371, "b": 7.25, "c": 6.812}, "sites": [["Cd", "2a", 0, 0.163, 0], ["Cd", "2a", 0, 0.8217, 0.4838], ["Cd", "4b", 0.2439, 0.6624, 0.9828], ["Se", "2a", 0, 0.1649, 0.6116], ["S", "2a", 0, 0.8295, 0.1113], ["S", "4b", 0.2491, 0.3342, 0.1104]], "relaxed_in": "r²SCAN+rVV10", "before_relaxation": {"source": "a calculated one from the Alexandria database", "space_group": "Pmn2_1", "cell": {"a": 8.485, "b": 7.347, "c": 6.91}, "sites": [["Cd", "2a", 0, 0.1628, 0], ["Cd", "2a", 0, 0.8221, 0.4842], ["Cd", "4b", 0.2438, 0.662, 0.9833], ["Se", "2a", 0, 0.1653, 0.612], ["S", "2a", 0, 0.8293, 0.1118], ["S", "4b", 0.2491, 0.3338, 0.111]]}}, "values": {"formation_energy_eV_per_atom": -0.769, "energy_above_hull_meV_per_atom": 2, "cohesive_energy_eV_per_atom": 2.93, "band_gap_eV": 1.46, "gap_is_direct": true, "least_direct_gap_eV": 1.46, "density_g_per_cm3": 5.02, "volume_Å3_per_atom": 25.84, "magnetic_order": "none", "dimensions_of_bonding": 3, "is_polar": true, "nearest_neighbours_Å": {"Cd–S": 2.53, "Cd–Se": 2.63}, "neighbours": {"Cd1": "3 S (1 at 2.53 and 2 at 2.54 Å) and 1 Se at 2.65 Å [CdS₃Se tetrahedron]", "Cd2": "3 S at 2.54 Å and 1 Se at 2.64 Å [CdS₃Se tetrahedron]", "Cd3": "3 S (2 at 2.53 and 1 at 2.54 Å) and 1 Se at 2.63 Å [CdS₃Se tetrahedron]", "Se": "4 Cd (2 at 2.63, 1 at 2.64 and 1 at 2.65 Å)", "S1": "4 Cd (3 at 2.53 and 1 at 2.54 Å)", "S2": "4 Cd (1 at 2.53 and 3 at 2.54 Å)"}, "lowest_mixture_of_other_formulas": [{"formula": "CdS", "space_group": "P6_3mc", "share_of_atoms": 0.75, "formation_energy_eV_per_atom": -0.786, "structure_is_from": "the Materials Project"}, {"formula": "CdSe", "space_group": "P6_3mc", "share_of_atoms": 0.25, "formation_energy_eV_per_atom": -0.726, "structure_is_from": "the Materials Project"}], "energy_above_that_mixture_meV_per_atom": 2}, "notes_on_the_results": {"notes": ["Through its 1 Se and 3 S, each Cd shares corners with 12 Cd (Cd–S/Se–Cd 108 to 111°).", "The relaxed crystal is itself among the listed phases, one from Alexandria.", "No moments survive from a start with parallel spins.", "The band gap is direct, at Γ."]}, "run_times": {"relaxation_and_ground_state": ["The learned potential PET-MAD, first guess at the structure, which DFT may not use (16 atoms): 13 s on 4 vCPUs (AMD EPYC).", "r²SCAN+rVV10 single point (16 atoms, 24 k-points, spin-polarised): 19 s on 4 vCPUs (AMD EPYC).", "r²SCAN+rVV10 single point (16 atoms, 96 k-points): 14 s on 16 vCPUs (AMD EPYC).", "r²SCAN+rVV10 relaxation (16 atoms, 24 k-points, 5 steps): 12 s on 16 vCPUs (AMD EPYC).", "r²SCAN+rVV10 single point with band energies (16 atoms, 24 k-points, bands at 72 k-points): 22 s on 16 vCPUs (AMD EPYC).", "r²SCAN+rVV10 single point with band energies (16 atoms, 24 k-points, bands at 5 k-points): 21 s on 4 vCPUs (AMD EPYC).", "Together these used 16 vCPU-minutes."]}}